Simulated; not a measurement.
{"formula": "Ba3La3ScTe8", "space_group": "R-3m", "property": "relaxed structure and formation energy", "method": {"name": "r²SCAN+rVV10", "program": "dft"}, "notes": ["A learned potential took the relaxation's first steps, and DFT finished it. No distortion of lower symmetry was looked for, except any that an order of spins or orbitals brings, so the crystal may be unstable against one.", "The values with spin–orbit coupling rest on a further run, with no atom moved. All the others leave it out.", "The hull is built from a list of measured and predicted phases of these elements, in the same method. Most of those were relaxed by a learned potential and then loosely by DFT, which in a few left the potential's cell as it was.", "In our tests the cohesive energies of 22 transition metals missed by 0.4 eV per atom on average, and a compound carries its elements' errors in proportion.", "The states at the Fermi level are averaged over about 0.1 eV.", "A label such as Te1 counts that element's sites, in the structure's order.", "The formation energy is relative to bcc Ba, double hcp La, hcp Sc (ferromagnetic in r²SCAN+rVV10, unlike the real metal; the moments lower that metal by about 40 meV per Sc atom) and trigonal Te.", "Our list of phases has no other structure of this formula, so none was compared."], "structure": {"cell": {"a": 9.199, "c": 23.971}, "sites": [["Ba", "9d", 0.5, 0, 0.5], ["La", "9e", 0.5, 0, 0], ["Sc", "3a", 0, 0, 0], ["Te", "6c", 0, 0, 0.2562], ["Te", "18h", 0.157, 0.843, 0.0717]], "relaxed_in": "r²SCAN+rVV10", "before_relaxation": {"source": "a calculated one from the Alexandria database", "space_group": "R-3m", "cell": {"a": 9.251, "c": 24.19}, "sites": [["Ba", "9d", 0.5, 0, 0.5], ["La", "9e", 0.5, 0, 0], ["Sc", "3a", 0, 0, 0], ["Te", "6c", 0, 0, 0.2568], ["Te", "18h", 0.1568, 0.8432, 0.0709]]}}, "values": {"formation_energy_eV_per_atom": -1.843, "energy_above_hull_meV_per_atom": 64, "cohesive_energy_eV_per_atom": 4.75, "band_gap_eV": 0.0, "states_at_fermi_level_per_eV_per_atom": 0.39, "unenhanced_sommerfeld_coefficient_mJ_per_K2_per_mol_of_atoms": 0.91, "density_g_per_cm3": 5.37, "volume_Å3_per_atom": 39.04, "magnetic_order": "none", "formation_energy_with_spin_orbit_eV_per_atom": -1.837, "band_gap_with_spin_orbit_eV": 0.0, "states_at_fermi_level_with_spin_orbit_per_eV_per_atom": 0.39, "dimensions_of_bonding": 3, "is_polar": false, "nearest_neighbours_Å": {"Sc–Te": 3.03, "La–Te": 3.23, "Ba–Te": 3.41}, "neighbours": {"Ba": "6 Te (2 at 3.41 and 4 at 3.44 Å) [BaTe₆ octahedron, angles 78 to 102°]", "La": "6 Te (4 at 3.23 and 2 at 3.24 Å) [LaTe₆ octahedron, angles 82 to 98°]", "Sc": "6 Te at 3.03 Å [ScTe₆ octahedron]", "Te1": "3 La at 3.24 Å and 3 Ba at 3.41 Å", "Te2": "1 Sc at 3.03 Å, 2 La at 3.23 Å and 2 Ba at 3.44 Å"}, "lowest_mixture_of_other_formulas": [{"formula": "BaLa2Te4", "space_group": "I-42d", "share_of_atoms": 0.373, "formation_energy_eV_per_atom": -1.958, "structure_is_by_analogy": true}, {"formula": "BaTe", "space_group": "Fm-3m", "share_of_atoms": 0.293, "formation_energy_eV_per_atom": -2.114, "structure_is_from": "the Materials Project"}, {"formula": "LaTe", "space_group": "Fm-3m", "share_of_atoms": 0.187, "formation_energy_eV_per_atom": -1.842, "structure_is_from": "the Materials Project"}, {"formula": "Sc5Te6", "space_group": "P-3m1", "share_of_atoms": 0.147, "formation_energy_eV_per_atom": -1.443, "structure_is_by_analogy": true}], "energy_above_that_mixture_meV_per_atom": 64}, "notes_on_the_results": {"notes": ["Through its 6 Te, Ba shares edges with 4 Ba, 4 La and 2 Sc, and corners with 6 La. Through its 6 Te, La shares edges with 4 Ba, 4 La and 2 Sc, and corners with 6 Ba. Through its 6 Te, Sc shares edges with 6 Ba and 6 La.", "No lower state came from starting with parallel spins. The first, coarse run had moments, which died in the relaxation.", "Its Fermi level lies about 0.7 eV above a gap of about 1.3 eV, with 2 electrons between them for every 15 atoms."], "on_the_method": {"known_error": "On compounds with a large volume per atom in our tests, it missed measured formation enthalpies by 0.06 eV per atom and volumes by 1.7% on average. Its competing phases and elements may have used any of our builds. Put on one zero, their energies agreed within 0.13 meV per atom in nine of ten, but about one magnetic run in fifty ended in another state."}}, "run_times": {"relaxation_and_ground_state": ["The learned potential PET-MAD, first guess at the structure, which DFT may not use (15 atoms): 11 s on 4 vCPUs (AMD EPYC).", "r²SCAN+rVV10 single point, 2 runs (15 atoms): 10 s (4×4×4 k-mesh, light settings) and 21 s (16 k-points, spin-polarised) on 4 vCPUs.", "r²SCAN+rVV10 single point, 2 runs (15 atoms, 4×4×4 k-mesh, spin-polarised, light settings): 8 to 23 s each on 16 vCPUs.", "r²SCAN+rVV10 relaxation, 3 runs (15 atoms): from 16 s (196 k-points, 2 steps) to 32 s (4×4×4 k-mesh, spin-polarised, 6 steps) on 16 vCPUs (AMD EPYC), summing to 71 s.", "r²SCAN+rVV10 single point with band energies (15 atoms, 108 k-points, bands at 60 k-points): 22 s on 16 vCPUs (AMD EPYC).", "r²SCAN+rVV10 single point with density of states (15 atoms, 50 k-points, 400-point k-mesh for the density of states): 13 s on 16 vCPUs (AMD EPYC).", "r²SCAN+rVV10+SOC single point with density of states (15 atoms, 50 k-points, 400-point k-mesh for the density of states): 42 s on 16 vCPUs (AMD EPYC).", "Together these used 51 vCPU-minutes."]}}